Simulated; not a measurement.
{"formula": "Ta2RhPd", "space_group": "I4/mmm", "property": "electric field gradients and quadrupole couplings", "method": {"name": "r²SCAN", "program": "our DFT code", "known_error": "In our tests on 74 crystals, 83 quadrupole couplings of various elements lay typically 10% from the measured ones, and within 25% four times in five, though small ones can be far off."}, "notes": ["The gradients are for atoms at rest. Vzz is the tensor's principal value of largest size. A coupling is the size of eQVzz/h, for the isotope's tabulated quadrupole moment Q (Stone, IAEA, INDC(NDS)-0833, 2021).", "Spin–orbit coupling is left out, which can move the gradients at and beside Ta. In our tests it moved some heavy elements' by next to nothing, and Bi's in Bi₂Se₃ by over half.", "The gradient at Pd is what is left of large parts that cancel. In our repeats of gradients over 0.3 × 10²¹ V/m² that passed our other checks, our DFT code's and VASP's sizes differed by over a quarter at 3 of 36 sites of Pd and 12 of 55 of Pt."], "caution": "Some of these results are doubtful; see the notes after them.", "structure": {"cell": {"a": 3.992, "c": 7.93}, "sites": [["Ta", "4d", 0, 0.5, 0.25], ["Rh", "2a", 0, 0, 0], ["Pd", "2b", 0, 0, 0.5]], "relaxed_in": "r²SCAN", "starting_structure": "a calculated one from the Alexandria database"}, "values": {"sites": {"Ta": {"Vzz_1e21_V_per_m2": 0.38, "asymmetry": 0.0, "isotope": "181Ta", "quadrupole_coupling_size_MHz": 29.2, "highest_NQR_line_MHz": 6.27}, "Rh": {"Vzz_1e21_V_per_m2": -2.19, "asymmetry": 0.0}, "Pd": {"Vzz_1e21_V_per_m2": -0.83, "asymmetry": 0.0, "Vzz_axis": "along c", "isotope": "105Pd", "quadrupole_coupling_size_MHz": 13.3, "highest_NQR_line_MHz": 3.98}}}, "ground_state": {"method": "r²SCAN", "program": "our DFT code", "energy_above_hull_meV_per_atom": 70, "magnetic_order": "none"}, "notes_on_the_results": {"notes": ["By Löwdin's projections, Pd's d orbitals hold 9.11 electrons, and dxy + dx²−y² − (dxz + dyz)/2 − dz² is +0.04, with z along the axis of Vzz. These counts move charge from anions to cations, so they compare only between sites with like neighbours, and to about 0.03 electron. A positive imbalance makes Vzz more positive, but uneven p orbitals, which aren't counted, often outweigh it.", "At Ta and Rh, a coarser mesh of k-points may change the gradient by up to a quarter, or by 0.04 × 10²¹ V/m² where it is small."]}, "run_times": {"this_property": ["Our DFT code, r²SCAN single point with electric field gradients (4 atoms, 16,000 k-points): 15 s on 16 vCPUs (AMD EPYC).", "Our DFT code, r²SCAN single point with electric field gradients (4 atoms, 6,615 k-points): 26 s on 4 vCPUs (AMD EPYC).", "Our DFT code, r²SCAN single point (4 atoms, 3,456 k-points): 18 s on 4 vCPUs (AMD EPYC).", "Together these used 6.9 vCPU-minutes."]}}